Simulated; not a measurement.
{"formula": "LaPtCu2", "space_group": "R3m", "property": "relaxed structure and formation energy", "method": {"name": "r²SCAN", "program": "our DFT code", "known_error": "On alloys and other crystals with few anions or none in our tests, it missed measured formation enthalpies by 0.05 eV per atom and volumes by 1.5% on average. Its competing phases and elements may have used any of our builds. Put on one zero, their energies agreed within 0.13 meV per atom in nine of ten, but about one magnetic run in fifty ended in another state."}, "notes": ["A learned potential took the relaxation's first steps, and DFT finished it. No distortion of lower symmetry was looked for, except any that an order of spins or orbitals brings, so the crystal may be unstable against one.", "The values with spin–orbit coupling rest on a further run, with no atom moved. All the others leave it out. In our tests on six compounds, our DFT code and VASP differed by 0.01 eV per atom on average in the coupling's effect on the formation energy.", "The hull is built from a list of measured and predicted phases of these elements, in the same method. Most of those were relaxed by a learned potential and then loosely by DFT, which in a few left the potential's cell as it was.", "In our tests the cohesive energies of 22 transition metals missed by 0.4 eV per atom on average, and a compound carries its elements' errors in proportion.", "The states at the Fermi level are averaged over about 0.1 eV.", "A label such as Cu1 counts that element's sites, in the structure's order.", "The formation energy is relative to double hcp La, fcc Pt and fcc Cu.", "Our list of phases has no other structure of this formula, so none was compared."], "structure": {"cell": {"a": 4.267, "c": 14.817}, "sites": [["La", "3a", 0, 0, 0], ["Pt", "3a", 0, 0, 0.2078], ["Cu", "3a", 0, 0, 0.4965], ["Cu", "3a", 0, 0, 0.802]], "relaxed_in": "r²SCAN", "before_relaxation": {"source": "a calculated one from the Alexandria database", "space_group": "R3m", "cell": {"a": 4.314, "c": 14.761}, "sites": [["La", "3a", 0, 0, 0], ["Pt", "3a", 0, 0, 0.209], ["Cu", "3a", 0, 0, 0.4964], ["Cu", "3a", 0, 0, 0.8]]}}, "values": {"formation_energy_eV_per_atom": -0.542, "energy_above_hull_meV_per_atom": 95, "cohesive_energy_eV_per_atom": 4.89, "band_gap_eV": 0.0, "states_at_fermi_level_per_eV_per_atom": 0.39, "unenhanced_sommerfeld_coefficient_mJ_per_K2_per_mol_of_atoms": 0.92, "density_g_per_cm3": 9.83, "volume_Å3_per_atom": 19.47, "magnetic_order": "none", "formation_energy_with_spin_orbit_eV_per_atom": -0.526, "band_gap_with_spin_orbit_eV": 0.0, "states_at_fermi_level_with_spin_orbit_per_eV_per_atom": 0.42, "dimensions_of_bonding": 3, "is_polar": true, "nearest_neighbours_Å": {"Cu–Cu": 2.5, "Pt–Cu": 2.55, "La–Cu": 2.93}, "neighbours": {"La": "10 Cu at 2.93 to 3.52 Å and 4 Pt (1 at 3.08 and 3 at 3.09 Å)", "Pt": "6 Cu (3 at 2.55 and 3 at 2.69 Å) and 4 La (1 at 3.08 and 3 at 3.09 Å)", "Cu1": "3 Cu at 2.50 Å, 3 Pt at 2.55 Å and 6 La (3 at 3.45 and 3 at 3.52 Å) [distorted icosahedron]", "Cu2": "3 Cu at 2.50 Å, 3 Pt at 2.69 Å and 4 La (1 at 2.93 and 3 at 3.18 Å)"}, "lowest_mixture_of_other_formulas": [{"formula": "LaPt", "space_group": "Cmcm", "share_of_atoms": 0.5, "formation_energy_eV_per_atom": -1.273, "structure_is_from": "the Materials Project"}, {"formula": "Cu", "share_of_atoms": 0.5}], "energy_above_that_mixture_meV_per_atom": 95}, "notes_on_the_results": {"notes": ["No lower state came from starting with parallel or opposed spins."]}, "run_times": {"relaxation_and_ground_state": ["The learned potential PET-MAD, first guess at the structure, which DFT may not use (4 atoms): 12 s on 4 vCPUs (AMD EPYC).", "Our DFT code, r²SCAN single point, 8 runs: from 6 s (4 atoms, 448 k-points, light settings) to 22 s (8 atoms, 224 k-points, spin-polarised, light settings) on 4 vCPUs (AMD EPYC), summing to 85 s.", "Our DFT code, r²SCAN single point (8 atoms, 256 k-points, spin-polarised, light settings): 15 s on 16 vCPUs (AMD EPYC).", "Our DFT code, r²SCAN relaxation (4 atoms, 675 k-points, 5 steps): 16 s on 4 vCPUs (AMD EPYC).", "Our DFT code, r²SCAN relaxation (4 atoms, 3,125 k-points, 6 steps): 26 s on 16 vCPUs (AMD EPYC).", "Our DFT code, r²SCAN single point with band energies (4 atoms, 675 k-points, bands at 292 k-points): 21 s on 4 vCPUs (AMD EPYC).", "Our DFT code, r²SCAN single point with density of states (4 atoms, 1,960 k-points): 26 s on 4 vCPUs (AMD EPYC).", "Our DFT code, r²SCAN+SOC single point with density of states (4 atoms, 1,960 k-points): 21 s on 16 vCPUs (AMD EPYC).", "Together these used 27 vCPU-minutes."]}}